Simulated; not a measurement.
{"formula": "Li4CeSc3Se8", "space_group": "R-3m", "property": "Bader charges", "method": {"name": "r²SCAN, with Bader's analysis of the density", "program": "our DFT code", "known_error": "In our tests on over 100 crystals, our DFT code's and VASP's mean charges of an element differed by 0.01 e in the median, and by about 0.3 e at most, in perchlorates, where our DFT code's match a calculation with all the electrons."}, "notes": ["A Bader charge is not an oxidation state: in a salt it's usually smaller, and in an alloy it also counts how the atoms share the space.", "Our own script averages the atoms' charges, and gives any maximum of the density on a bond between two like atoms of a non-metal or metalloid to those atoms.", "The remaining notes are on the crystal's structure and ground state.", "r²SCAN leaves the 4f electron of trivalent Ce at the Fermi level, which can make an insulator a metal. A partly filled 4f shell has several states in r²SCAN, and a calculation can end in one that is up to 0.1 eV per atom above the lowest.", "Beside the open 4f shell of trivalent Ce, Eu or Yb, the gap in r²SCAN usually opens at the 4f levels, and was 4 to 8 times too narrow in our tests on five oxides.", "r²SCAN can choose the wrong magnetic order, or give one to a crystal that really has none."], "caution": "Some of these results are doubtful; see the notes after them.", "values": {"mean_charges_e": null}, "structure": {"cell": {"a": 7.926, "c": 19.289}, "sites": [["Li", "3a", 0, 0, 0], ["Li", "9e", 0.5, 0, 0], ["Ce", "3b", 0, 0, 0.5], ["Sc", "9d", 0.5, 0, 0.5], ["Se", "6c", 0, 0, 0.2461], ["Se", "18h", 0.1571, 0.8429, 0.0842]], "relaxed_in": "r²SCAN", "starting_structure": "a calculated one from the Alexandria database"}, "ground_state": {"method": "r²SCAN", "program": "our DFT code", "energy_above_hull_meV_per_atom": 24, "magnetic_order": "ferromagnetic", "kind_of_order_is_decided_in_this_method": false}, "notes_on_the_results": {"notes": ["A run for this analysis departs from the ground state's: a moment differs by 2.00 μB. So one of the two isn't converged, or they are in different states. For that reason its figures, which follow, don't count as the crystal's values.", "Bader charges, in e, as each element's mean: Li +0.91, Ce +1.76, Sc +1.82 and Se −1.36.", "The atoms' regions have mean volumes, in Å³, of: Li 4.0, Ce 19.8, Sc 10.9 and Se 35.1.", "The remaining notes are on the crystal's structure and ground state.", "The magnetic order is undecided, since the states that were compared may fill their orbitals differently."]}, "run_times": {"this_property": ["Our DFT code, r²SCAN single point with Bader charges (16 atoms, 9×9×9 k-mesh, spin-polarised): 2.5 min on 16 vCPUs (Intel Xeon)."]}}